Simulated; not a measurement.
{"formula": "BaTiO3", "space_group": "C222_1", "property": "point defect", "of": {"defect": "interstitial H"}, "method": {"name": "DD-RSH-CAM supercell at one k-point, with the atoms held where r²SCAN left them after a search in PBEsol, and corrected for its size", "program": "Our DFT code for the hybrid's energies, with VASP 6.6.1 for the search and the defect's orbitals, our DFT code for the band gap and the permittivities, and pydefect 0.10.1 for the correction", "known_error": "This sort of defect wasn't checked systematically, but donors' levels deeper than 0.1 eV were 0.4 eV from measured ones on average, and anion vacancies' 0.2 eV. Those checks against measurement, and any on this hybrid's levels in the notes, took its energies from VASP, and weren't repeated with our DFT code's, which are used here."}, "notes": ["Only its likeliest places were calculated, so a lower one may have been missed. Only the nearest neighbours are listed, so longer bonds may be left out.", "The remaining notes are on the crystal's structure and ground state.", "The crystal lies 6 meV per atom above another structure of this formula, a measured one (COD 9016624) in space group R3m.", "A real form can lie above another if it is made at high pressure or temperature. DFT can also misrank two forms, as r²SCAN puts rutile above anatase, and hcp Co above bcc.", "The gap in r²SCAN is typically 20 to 30% too narrow, by our tests."], "caution": "Some of these results are doubtful; see the notes after them.", "values": {"host_band_gap_eV": 4.65, "stable_charges": [1, 0], "further_charges_may_be_stable": true, "transition_levels": [{"charges": "+1/0", "above_valence_band_eV": 4.28, "below_conduction_band_eV": 0.36}]}, "structure": {"cell": {"a": 5.764, "b": 9.914, "c": 13.987}, "sites": [["Ba", "4b", 0, 0.0009, 0.25], ["Ba", "8c", 0.0146, 0.3343, 0.0966], ["Ti", "4a", 0.0271, 0, 0], ["Ti", "8c", 0.0237, 0.3314, 0.8461], ["O", "4b", 0, 0.5208, 0.25], ["O", "8c", 0.0004, 0.1644, 0.9196], ["O", "8c", 0.2244, 0.2557, 0.7532], ["O", "8c", 0.2473, 0.0822, 0.0806], ["O", "8c", 0.2489, 0.0844, 0.4191]], "relaxed_in": "r²SCAN", "starting_structure": "a calculated one from the Materials Project"}, "ground_state": {"method": "r²SCAN", "program": "our DFT code", "energy_above_hull_meV_per_atom": 6, "magnetic_order": "none"}, "notes_on_the_results": {"notes": ["Charges from +1 to −1 were calculated, in a supercell of 90 atoms whose images lie 9.9 Å apart. There, at one mean-value k-point, away from Γ, VASP relaxed eleven defect structures with PBEsol, and then, with r²SCAN, the best at each charge that the defect held. A relaxation stops, often at its first step in the second functional, once it is predicted to gain under 4 meV more in the first or 8 meV in the second, and that gain is counted. One that runs out of steps may have up to 50 meV left. The size correction (after Kumagai and Oba) uses a static permittivity taken as 29 to over 200 by axis. In our DFT code's perturbation theory with r²SCAN a polar vibration is too near zero in frequency to fix the permittivity, and that vibration is taken as real and very soft.", "VASP then ran DD-RSH-CAM on three of the defect's structures and on the perfect cell, with the atoms held. Those are the states that were stable in r²SCAN or might become so, and the hybrid hasn't tested any other charge. The valence-band top is the perfect cell's highest level, moved by r²SCAN's step from its k-point to the true top, and the gap of 4.6 eV is DD-RSH-CAM's by our DFT code. DD-RSH-CAM's share of exact exchange falls from 100% at short range to 19% at long range, which is the inverse of the crystal's electronic permittivity, and is half way between at 0.3 Å. Where a band edge is made of d levels whose shell isn't full, DD-RSH-CAM's gap can be far too wide: by 1 to 3 eV in the monoxides from MnO to NiO (Liu et al., 2020, J. Phys.: Condens. Matter 32, 015502). In our tests it is 0.7 eV too wide in TiO₂, whose shell is empty, and in LiCoO₂, whose cobalt has no moment, it is 6.5 eV where HSE06 gives 4.2. Our DFT code then ran each of VASP's DD-RSH-CAM supercells again, with its own PAW files, starting from VASP's spins, and sought no other spin. The hybrid's energies and forces, the potentials for its size corrections and the perfect cell's levels are all our DFT code's. VASP's runs give only the shapes and heights of the defect's orbitals, which decide whether a state counts, and the atoms' shares of the spin.", "As the Fermi level rises through the gap, the defect's charge goes from +1 to 0. (+1/0) lies 4.28 eV above the valence-band top and 0.36 eV below the conduction-band bottom. No negative state was found to be stable in the gap (but no starting structure put a second electron into the first one's distortion).", "Counting from the valence-band top, the study from r²SCAN's energies, in HSE06's gap of 3.6 eV, has (+1/0) at 3.51 eV. That puts (+1/0) 0.09 eV below HSE06's conduction-band bottom. That study's energy at a charge of 0 isn't plain r²SCAN's, whose self-interaction tends to spread a carrier. The trapped electron's energy is taken from its orbital, as calculated in the same structure without that carrier.", "At a charge of +1, it has 1 O at 0.99 Å. At a charge of 0, with one unpaired electron and 80% of the atoms' spin on two Ti, it has 1 O at 0.98 Å.", "At a charge of 0, DD-RSH-CAM leaves a force of 1.2 eV/Å, net of any in the perfect cell, on an atom, so that state might gain up to some tenths of an eV by relaxing."]}, "run_times": {"this_property": ["Our DFT code, r²SCAN DFPT permittivity and Born charges with their ground state (30 atoms, 48 k-points, further k-points of its own for the field's response): 50 s on 16 vCPUs (AMD EPYC).", "Our DFT code, RPA@r²SCAN dielectric matrix at one q-point with its ground state (30 atoms, 3 k-points, 1,667 empty bands, 150 eV screening cutoff): 82 s on 16 vCPUs (AMD EPYC).", "Our DFT code, DD-RSH-CAM single point (30 atoms, 32 k-points): 3.5 min on 16 vCPUs (AMD EPYC).", "Our DFT code, r²SCAN single point (30 atoms, 24 k-points): 22 s on 4 vCPUs (AMD EPYC).", "Our DFT code, HSE06 single point (30 atoms, 32 k-points): 3.1 min on 16 vCPUs (AMD EPYC).", "Our DFT code, r²SCAN single point with band energies (30 atoms, 75 k-points, bands at 4 k-points): 14 s on 16 vCPUs (AMD EPYC).", "Our DFT code, r²SCAN DFPT Γ-point phonons, permittivity and Born charges with their ground state (30 atoms, 48 k-points, further k-points of its own for the field's response): 2.5 min on 16 vCPUs (AMD EPYC).", "Our DFT code, r²SCAN DFPT Γ-point phonons with their ground state (30 atoms, 192 k-points): 8.7 min on 16 vCPUs (AMD EPYC).", "pydefect, finite-size charge corrections, 21 runs: 2 to 6 s each on 4 vCPUs, summing to 68 s.", "Our DFT code, DD-RSH-CAM single point of a supercell, 4 runs (1 k-point): from 7.1 min (90 atoms) to 56 min (91 atoms, spin-polarised) on 4 vCPUs (Intel Xeon), summing to 1.7 h.", "Its runs, timed or not, include those on the perfect crystal, and the semilocal search for the defect's structures."]}}